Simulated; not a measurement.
{"formula": "SrZr4(AsO4)6", "space_group": "R-3", "property": "elastic stiffness", "method": {"name": "r²SCAN, from the stresses under strains of about 1% with the atoms relaxed, at 0 K", "program": "dft", "known_error": "In our tests of r²SCAN on semiconductors and insulators without moments, the bulk modulus was typically 6% from the measured one (167 crystals), and the shear modulus 4%, mostly too high (57)."}, "notes": ["The constants are the independent ones, in Voigt's notation, with x along a and y in the plane of a and b.", "The first three moduli are a polycrystal's, as Hill's means of Reuss's and Voigt's bounds, and they give the sound speeds and the Debye temperature. The hydrostatic bulk modulus is a single crystal's, in the limit of zero pressure. The minimum conductivity is Cahill's estimate of what vibrations alone would carry in the same solid fully disordered, at high temperature, and isn't the crystal's.", "An elastically stable crystal can still have unstable vibrations.", "The remaining notes are on the crystal's structure and ground state.", "The gap in r²SCAN is typically 20 to 30% too narrow, by our tests."], "structure": {"cell": {"a": 8.992, "c": 24.056}, "sites": [["Sr", "3a", 0, 0, 0], ["Zr", "6c", 0, 0, 0.1469], ["Zr", "6c", 0, 0, 0.3561], ["As", "18f", 0.0073, 0.287, 0.7477], ["O", "18f", 0.0131, 0.1811, 0.0862], ["O", "18f", 0.0019, 0.8111, 0.192], ["O", "18f", 0.0727, 0.2191, 0.4016], ["O", "18f", 0.0805, 0.216, 0.696]], "relaxed_in": "r²SCAN", "starting_structure": "a calculated one from the Materials Project"}, "values": {"bulk_modulus_GPa": 48.5, "shear_modulus_GPa": 36.3, "young_modulus_GPa": 87.1, "poisson_ratio": 0.2, "elastically_stable": true, "elastic_constants_GPa": {"C11": 79.4, "C12": 9.8, "C13": 43.3, "C33": 121, "C44": 49.4, "C14": -9.8, "C15": -1.5}, "density_g_per_cm3": 3.8, "hydrostatic_bulk_modulus_GPa": 44.6, "bulk_modulus_bounds_GPa": [44.6, 52.5], "shear_modulus_bounds_GPa": [33.6, 38.9], "universal_anisotropy_index": 0.97, "bulk_over_shear_modulus": 1.34, "young_moduli_along_x_y_z_GPa": [61.6, 61.6, 78.5], "linear_compressibilities_along_x_y_z_per_TPa": [11.0, 11.0, 0.37], "longitudinal_sound_speed_km_per_s": 5.05, "transverse_sound_speed_km_per_s": 3.09, "mean_sound_speed_km_per_s": 3.41, "debye_temperature_K": 402, "minimum_lattice_thermal_conductivity_W_per_m_K": 0.98}, "ground_state": {"method": "r²SCAN", "program": "dft", "energy_above_hull_meV_per_atom": 0, "magnetic_order": "none"}, "run_times": {"this_property": ["r²SCAN relaxation in a fixed cell for the elastic constants, 5 runs (35 atoms, 50 k-points): from 21 s (2 steps) to 90 s (5 steps) on 16 vCPUs (AMD EPYC), summing to 5.1 min."]}}